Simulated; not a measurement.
{"formula": "ZnP", "space_group": "Pbca", "property": "electric field gradients and quadrupole couplings", "method": {"name": "r²SCAN", "program": "dft", "known_error": "In our tests on 74 crystals, 83 quadrupole couplings of various elements lay typically 10% from the measured ones, and within 25% four times in five, though small ones can be far off."}, "notes": ["The gradients are for atoms at rest. Vzz is the tensor's principal value of largest size. A coupling is the size of eQVzz/h, for the isotope's tabulated quadrupole moment Q (Stone, IAEA, INDC(NDS)-0833, 2021)."], "structure": {"cell": {"a": 5.404, "b": 6.97, "c": 7.292}, "sites": [["Zn", "8c", 0.0305, 0.1186, 0.1359], ["P", "8c", 0.1309, 0.5675, 0.9052]], "relaxed_in": "r²SCAN", "starting_structure": "a calculated one, made by putting other elements into a structure from the Materials Project or the Crystallography Open Database and relaxing it with the learned potential PET-OMat"}, "values": {"sites": {"Zn": {"Vzz_1e21_V_per_m2": -5.63, "asymmetry": 0.65, "Vzz_axis": "at 16° to its shortest bond (to P)", "isotope": "67Zn", "quadrupole_coupling_size_MHz": 16.6, "highest_NQR_line_MHz": 4.66}, "P": {"Vzz_1e21_V_per_m2": 6.26, "asymmetry": 0.28}}}, "ground_state": {"method": "r²SCAN", "program": "dft", "energy_above_hull_meV_per_atom": 43, "magnetic_order": "none"}, "notes_on_the_results": {"notes": ["The remaining notes are on the crystal's structure and ground state.", "At its size, the gap in r²SCAN is typically 20 to 40% too narrow, by our tests, and can be under half the real one."]}, "run_times": {"this_property": ["r²SCAN single point with electric field gradients (16 atoms, 160 k-points): 15 s on 4 vCPUs (AMD EPYC)."]}}